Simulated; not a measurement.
{"fragment": "Si2H6", "formula": "Si2H6", "covered_by": "hfac*, 3 in the cell, or 1.6 a nm²", "abbreviations": {"hfac": "hexafluoroacetylacetonate, C5HO2F6"}, "face": "Ir(211)", "about": "Part of a network of reactions for the thermal atomic layer deposition of Ir on itself. The slab was cut from the crystal at rev-vdW-DF2's lattice (a = 3.859 Å), and is 8.5 Å thick, with its lowest 50% of atoms held. It has (111) terraces three atoms wide, between (100) steps. In rev-vdW-DF2's tests of this slab with Cl, CO and an adatom, a finer k-mesh than the energies' moved an energy of adsorption by up to 0.008 eV (0.4%), a wider cell (where the site was the same) by 0.009 eV (0.5%), and more held layers by 0.02 eV (1.2%), where the percentages are of those energies' mean size.", "method": "Plane-wave PAW DFT in our DFT code. rev-vdW-DF2 made the structures and vibrations, from starts that learned potentials proposed, and r²SCAN+rVV10, optB88-vdW and RPBE are single points on those structures. optB88-vdW is close kin to rev-vdW-DF2, so their agreement shows little. RPBE has no dispersion, so it binds large fragments too weakly, to the slab and to each other. A star marks what is adsorbed. Energies are electronic, with no zero-point energy unless they say so. PET-MAD ran with D3 dispersion. The slab is Ir120, with its lowest 60 atoms held, in a cell of 1.82 nm² by 30 Å, with a dipole correction. Its k-mesh is 2×2 shifted for structures and 2×2 shifted for energies, which are extrapolated from a Gaussian smearing of 0.2 eV. Each energy had a search for lower electronic states. rev-vdW-DF2's also tested for a magnet, and the other methods have spin only where it found one. In a bond or a structure the slab's atoms are marked (s) and the layer's (l), and z is from the slab's highest atom under the layer alone. Atoms count as bonded within 1.22 times the sum of their covalent radii plus 0.1 Å, and hollows of different stacking aren't told apart. Wavenumbers are with the slab held still, so by the reduced mass the stretch of a bond to one of its atoms is too low, by up to about half where that atom is much the lighter. The layer is held still too, so the stretch of a heavy atom's bond to one of its light atoms can be several times too low. The layer's copies are spectators, and whatever the equation names is added to them. Every structure has that same count, which stay whole on the slab but are arranged anew, and its energy is taken against the layer alone, as its own search arranged it, which needn't be the lowest way. What is added can squeeze the spectators into the rest of a small cell, which can cost more than on a wide face at this coverage. Only a metal atom that is added, bare or in a complex, may bond to spectators, and not if one of its ligands is their like. Any other bond to one counts as another species, and so as another step. Whether such a layer would form, or last at a process's temperature, isn't tested here.", "the_layer_alone_in_rev-vdW-DF2": {"copies_by_their_bonds": {"C to 1 Ir (×2); O to 1 Ir (×2)": 2, "C to 1 Ir (×2); O to 1 Ir": 1}}, "known_errors": ["Against 9 binding energies of H, O and small molecules on Ru, Rh and Ir, derived from measurements, the mean absolute error was 0.33 eV (29% of the mean size) in rev-vdW-DF2, 0.49 (43%) in r²SCAN+rVV10, 0.33 (29%) in optB88-vdW and 0.29 (25%) in RPBE. In rev-vdW-DF2, all of them were too strong. RPBE's error is mostly that of NH₃ and two alkanes, which it binds too weakly or not at all. In rev-vdW-DF2, 7 differences between them of over 0.2 eV (0.61 on average) were 25% off, and 100% had the right sign. So rev-vdW-DF2 missed our pass mark (0.2 eV and 25%, with differences under 50% off and 85% right in sign). Trends between faces are barely tested. No measured case had a halogen, a precursor or a large ligand, or was on Mo or a compound.", "That check is of clean faces. Among spectators only two values were checked, water's binding among O on Ru and CO's barrier to burning among O on Rh (with 0.44 of a layer, against the measured 0.5), and the mean absolute error was 0.18 eV (20% of the mean size) in rev-vdW-DF2, 0.33 (37%) in r²SCAN+rVV10, 0.18 (21%) in optB88-vdW and 0.27 (30%) in RPBE. These are too few for a pass.", "A lower arrangement may exist. A fragment that is no step's reactant has seldom had such a start.", "Of 161 random states and tops on covered faces, a search twice as long from another seed found one lower by over 0.1 eV for 29 (18%), by 1.12 eV at most, and only a higher one for 25. It found one for 1 of the 2 that had none.", "In 14 random cases with no spin in the narrower cells, VASP's r²SCAN+rVV10 gave the saddles' heights over their two ends within 0.008 eV of this program's on average (1.0% of their mean size), and 0.04 eV at worst."], "search": "The learned potential PET-MAD relaxed 56 starts, and then 32 changes to the lowest. The starts brought the free molecule down onto the layer or into a hole in it, so a lower form may lie behind a barrier. Some were set aside, as it broke up (35 starts); a spectator broke up (3 starts); it bonded to a spectator (2 starts). Another learned potential relaxed the lowest again. DFT relaxed 4 of the proposed structures.", "reaction": "Si2H6(g) → Si2H6*", "its_energy_eV": {"covered": {"rev-vdW-DF2": -0.43, "r²SCAN+rVV10": -0.49, "optB88-vdW": -0.6, "RPBE": 0.3, "range": "0.90 eV, 198% of their mean size (0.17 eV without RPBE)", "signs": "differ, but only by RPBE's"}}, "in_rev-vdW-DF2": {"bonded": "it lies clear of the slab", "bonds_to_the_slab_Å": "none, and the nearest contact is 3.84 Å", "own_bonds_Å": {"Si1–H2": 1.49, "Si1–H3": 1.49, "Si1–H4": 1.5, "Si1–Si5": 2.35, "Si5–H6": 1.49, "Si5–H7": 1.5, "Si5–H8": 1.5}, "bader_charge_e": 0.04, "bader_charges_e": {"Si1": 1.95, "H2": -0.65, "H3": -0.63, "H4": -0.65, "Si5": 1.95, "H6": -0.63, "H7": -0.65, "H8": -0.65}, "work_function_eV": {"the_layer_alone": 5.92, "with_it": 5.98}, "wavenumbers_cm-1": "38 51 63 78 81 156 214 384 393 425 610 613 817 889 911 914 925 930 2135 2141 2146 2159 2165 2183", "to_the_nearest_spectators_Å": ["H3–F(l) 2.68", "Si1–O(l) 3.24", "Si5–O(l) 3.27"], "structure_Å": "Si1 0.00 0.00 4.51; H2 0.34 -1.44 4.69; H3 -0.91 0.13 3.34; H4 -0.73 0.45 5.73; Si5 1.96 1.27 4.27; H6 2.64 1.05 2.97; H7 1.64 2.73 4.42; H8 2.90 0.91 5.37; F(l) -3.10 -0.35 1.87; O(l) 1.30 -1.23 1.81; O(l) 0.01 2.34 1.88"}, "notes": ["On the clean face it relaxed to SiH2* + SiH* + 3 H*.", "Some of the clean face's values are from a cell of another width."], "doubts": ["Some of these results are doubtful; see the notes after them."], "notes_on_the_results": {"doubts": ["On PET-MAD 40 of 56 starts of Si2H6* broke up, so it may split where it reaches the slab, as most of those starts put it in a ready hole in the layer. Its state is only the lowest that stayed whole."]}, "run_times": ["a search for a fragment's layers with the learned potential PET-MAD (218 atoms): 7,757 s on 16 vCPUs (AMD EPYC).", "anneals by molecular dynamics, and relaxations with a learned potential, and not DFT (162 atoms): 133 s on one shared H100.", "relaxations with a learned potential, and not DFT, 2 runs (162 to 170 atoms): 2 to 7 s each on one shared H100.", "rev-vdW-DF2 relaxation of a slab in our DFT code, 8 runs (162 to 170 atoms): 438 to 3,155 s each on 16 vCPUs (AMD EPYC, Intel Xeon).", "rev-vdW-DF2 single point on a slab in our DFT code, with a search for lower electronic states, 3 runs (162 to 170 atoms): 292 to 1,573 s each on 16 vCPUs (AMD EPYC, Intel Xeon).", "a search for a fragment's poses with the learned potential PET-MAD (128 atoms): 726 s on 16 vCPUs (Intel Xeon).", "a search for a fragment's poses among spectators with the learned potential PET-MAD (170 atoms): 1,227 s on 16 vCPUs (AMD EPYC).", "r²SCAN+rVV10 single point on a slab in our DFT code, with a search for lower electronic states, 2 runs (162 to 170 atoms): 440 to 551 s each on 16 vCPUs (AMD EPYC).", "optB88-vdW single point on a slab in our DFT code, with a search for lower electronic states, 2 runs (162 to 170 atoms): 119 to 405 s each on 16 vCPUs (AMD EPYC, Intel Xeon).", "RPBE single point on a slab in our DFT code, with a search for lower electronic states, 2 runs (162 to 170 atoms): 120 to 144 s each on 16 vCPUs (AMD EPYC).", "rev-vdW-DF2 force constants of an adsorbate by finite differences in our DFT code, 2 runs (170 atoms): 1,932 to 2,478 s each on 16 vCPUs (Intel Xeon)."]}